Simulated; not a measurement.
{"formula": "TbCoSi", "space_group": "P4/nmm", "property": "phonon-limited electrical resistivity", "method": {"name": "An attempt at harmonic phonons and their coupling to each spin's electrons by linear response in PBEsol, without spin–orbit coupling", "program": "our DFT code", "known_error": "It leaves out magnons and disorder of the spins, and in our tests it gave 0.24 to 0.79 times the measured resistivities of seven magnets that are ordered at 300 K, and Fe's current a polarisation of 21%, against 77% measured in a film (arXiv:2412.20531), but no crystal in those tests has 4f moments."}, "notes": ["It's in PBEsol since we don't run r²SCAN's linear response on magnets.", "The remaining notes are on the crystal's structure and ground state.", "Tb is calculated as trivalent, with its 4f electrons held in the core, so their moment and levels are left out. Its PAW file is pslibrary's, regenerated with an added f projector that was set by agreement with VASP.", "r²SCAN can give a metal moments that are too large, or that the real one lacks, and can choose the wrong order."], "caution": "The crystal's structure or ground state is in some doubt; see the notes after the results.", "values": {"resistivity_300K_microohm_cm": null}, "structure": {"origin_choice": 2, "cell": {"a": 4.017, "c": 6.541}, "sites": [["Tb", "2c", 0.25, 0.25, 0.3133], ["Co", "2a", 0.75, 0.25, 0], ["Si", "2c", 0.25, 0.25, 0.8154]], "relaxed_in": "r²SCAN", "starting_structure": "a calculated one from the Materials Project"}, "measured": ["The measured Néel temperature of its Tb atoms is 140 K, by susceptibility and neutron diffraction, on a powder (Welter et al., Journal of Alloys and Compounds, 1994). The calculation holds the 4f electrons of Tb in the core, and so leaves out their moments."], "ground_state": {"method": "r²SCAN", "program": "our DFT code", "energy_above_hull_meV_per_atom": 0, "magnetic_order_without_4f_moments": "antiferromagnetic"}, "notes_on_the_results": {"notes": ["No value is given. PBEsol loses its moments, so the response would be of another state than the ground state's. Either state may be the real one.", "The remaining notes are on the crystal's structure and ground state.", "Learned potentials relaxed some other structures of this formula and put them higher, and DFT didn't calculate them, so one may still be lower.", "In its magnetic order, a distortion strains the crystal by up to 1.0%, which is averaged out in the structure that is given."]}, "run_times": {"this_property": ["Our DFT code, PBEsol single point, 2 runs (12 atoms): 8 s (48 k-points, spin-polarised) and 11 s (490 k-points) on 4 vCPUs (AMD EPYC).", "Our DFT code, PBEsol single point (12 atoms, 490 k-points, spin-polarised): 18 s on 16 vCPUs (AMD EPYC).", "Our DFT code, PBEsol relaxation (12 atoms, 200 k-points, spin-polarised, 9 steps): 68 s on 16 vCPUs (Intel Xeon).", "Together these used 24 vCPU-minutes."]}}